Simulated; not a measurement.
{"material": "amorphous Si₄O₅N₂", "defect": "interstitial O", "method": "These results are calculated by density functional theory, in the hybrid HSE06 unless a key names another functional. The film is modelled by 6 periodic cells, with no surface, which were chosen from 32 for a low energy, a wide gap and few dangling bonds. First learned NEP potentials quenched them from the melt at about 4 K/ps and a chosen density, with springs against gas molecules, and the learned PET-MAD-S 1.6 annealed those. r²SCAN then aged each by keeping whichever of over 100 local disturbances lowered it, and r²SCAN+rVV10 relaxed it to zero stress. Plain r²SCAN then relaxed its atoms once more. Each site is a random hollow of a cell. The film only relaxes about the defect, and isn't melted or annealed with it. The search can move the defect by a bond or more, and to another place at each charge. Our plane-wave PAW DFT code relaxed each charge at fixed volume and spin, first in r²SCAN (500 eV) from distorted starts and from the neighbouring charges' structures, and then in HSE06 (450 eV) from the best of those, at the k-point (¼, ¼, ¼), with Γ too for the band edges. Spin–orbit coupling and zero-point motion are left out. Charged cells have Kumagai and Oba's correction, and vertical levels that of Gake et al., both in our own code, with the film's dielectric constants from perturbation theory in r²SCAN, at Γ in one to three of its cells.", "known_error": "In our tests, mostly on vacancies, H and main-group guests in oxides and nitrides, a site's thermodynamic level in HSE06 moved by 0.05 eV in VASP at the same structures (root mean square), by 0.2 in a cell four times as large, and by 0.2 with 60% more starts, which moved a mean of six sites by 0.1. Most hardly moved, and a few by 1 eV or more. Those starts moved HSE06's vertical levels by 0.4 eV, and formation energies in both HSE06 and r²SCAN by 0.2, apart from two sites in Si₃N₄. Where we compared them, HSE06's gaps of such cells lay from about 1.5 eV under measured ones (SiO₂ and AlN) to about 1 over (Nb₂O₅), so whether a level near an edge is in a real film's gap isn't settled.", "check_against_measurements": "We found no measured level of an identified defect in an amorphous nitride. In HSE06, eleven vertical levels in amorphous oxides were 0.9 eV from measured absorption, photoemission and detrapping energies (root mean square), which misses our bar of 0.6, though an absorption also has the attraction that these leave out. The error in a change was 1.2 eV, against 2.1 for predicting none. HSE06's thermodynamic levels in two silicate glasses failed against redox potentials in melts: under 80% of pairs were in order, and changes were worse than predicting none. A melt compensates each charge and these cells don't, and the errors follow the defect's charge, by about 1 eV for each unit.", "warnings": ["Some of these results are doubtful; see the notes after them."], "definitions": "A level is the Fermi level at which two relaxed charges are equal in energy, whatever barrier lies between them. A vertical level keeps the atoms of its first charge, and has no attraction between electron and hole. Each method's edges are its own highest filled and lowest empty levels of the same cell with nothing added. They can be tail states, and they and the film's own traps can lie on the miscoordinated atoms that a fast quench leaves. U is the level at which a charge gains an electron less that at which it loses one. It is given only at sites where every carrier is on or beside the defect, so its mean needn't be the difference of the mean levels. A carrier counts as spread if under about half of it lies in a sphere of 15 atoms' volume. So small a cell can't hold a shallow, hydrogen-like state. A state with no unpaired electron is spin-restricted. Each method has its own state of each charge, which is the lowest that it found, except that one with a spread carrier has to be 0.7 eV lower to count, and one with a carrier trapped elsewhere 0.5 eV. Charges that weren't tried can be lower, as the film itself can trap further carriers. A bond is any contact within 0.45 Å of the covalent radii's sum that no third atom bridges at over 80°. Formation energies have the Fermi level at the method's own valence edge, and exchange atoms with O₂ molecules. They leave out what the glass itself gained, where undoing the defect shows a gain. An atom's spin or share is that in its Voronoi cell.", "charges_tried": ["+1", "0", "−1", "−2"], "site": "5 of 6", "place_angstrom": [9.83, 9.49, 2.8], "the_host_cells_atoms_by_number_of_bonds_in_r2scan": {"N": {"2": 1, "3": 19}, "O": {"2": 49, "3": 1}, "Si": {"4": 40}}, "structure_before_relaxing_made_from_the_r2scan_host": {"lattice_angstrom": [[11.436, -0.091, 0.064], [-0.092, 11.406, 0.148], [0.065, 0.148, 11.152]], "positions_angstrom": {"N1": [10.45, 8.49, 7.92], "N2": [9.74, 11.21, 1.17], "N3": [2.96, 6.52, 1.05], "N4": [5.6, 7.33, 1.32], "N5": [2.16, 5.39, 9.82], "N6": [3.51, 3.82, 0.92], "N7": [4.33, 5.38, 3.16], "N8": [11.22, 1.05, 9.98], "N9": [2.45, 9.31, 1.1], "N10": [0.33, 5.61, 5.06], "N11": [7.03, 7.51, 9.93], "N12": [4.31, 1.19, 1.29], "N13": [8.2, 6.93, 7.5], "N14": [7.2, 0.73, 1.1], "N15": [5.28, 9.98, 1.99], "N16": [6.26, 11.31, 6.02], "N17": [2.19, 2.65, 9.19], "N18": [9.1, 6.66, 4.91], "N19": [1.09, 6.95, 7.54], "N20": [9.8, 6.37, 9.81], "O21": [4.19, 5.6, 5.84], "O22": [6.23, 3.07, 0.58], "O23": [2.22, 8.06, 9.94], "O24": [4.86, 5.73, 10.52], "O25": [0.94, 4.33, 7.57], "O26": [7.29, 8.11, 3.23], "O27": [6.69, 2.39, 7.07], "O28": [11.41, 8.08, 5.4], "O29": [8.11, 5.45, 2.86], "O30": [5.93, 6.0, 7.82], "O31": [3.61, 6.83, 8.09], "O32": [10.62, 11.05, 7.28], "O33": [7.74, 1.95, 4.75], "O34": [1.38, 9.65, 6.94], "O35": [5.77, 0.77, 3.4], "O36": [5.89, 3.79, 4.95], "O37": [8.21, 4.31, 6.11], "O38": [3.22, 10.98, 3.24], "O39": [0.96, 0.05, 1.4], "O40": [11.27, 3.72, 9.96], "O41": [10.38, 4.05, 3.48], "O42": [2.35, 0.18, 10.29], "O43": [8.47, 3.08, 1.95], "O44": [10.83, 7.11, 2.96], "O45": [11.01, 2.24, 1.1], "O46": [3.73, 8.16, 3.11], "O47": [1.71, 4.38, 3.02], "O48": [0.44, 7.33, 0.61], "O49": [10.23, 5.76, 7.17], "O50": [0.22, 10.03, 10.8], "O51": [4.71, 2.51, 9.94], "O52": [1.6, 0.58, 7.84], "O53": [6.08, 8.7, 7.55], "O54": [3.87, 2.71, 3.37], "O55": [4.31, 1.54, 7.54], "O56": [10.2, 5.16, 1.26], "O57": [7.99, 11.05, 3.52], "O58": [0.58, 2.87, 4.9], "O59": [8.27, 10.01, 7.29], "O60": [7.67, 9.54, 1.24], "O61": [1.11, 0.33, 5.26], "O62": [4.05, 4.14, 7.96], "O63": [9.16, 7.47, 0.86], "O64": [9.38, 10.39, 9.61], "O65": [6.46, 6.28, 4.73], "O66": [7.49, 5.68, 11.44], "O67": [6.15, 11.28, 8.44], "O68": [10.83, 0.9, 3.4], "O69": [8.9, 2.52, 10.7], "O70": [1.83, 1.58, 3.05], "Si71": [0.71, 1.43, 4.19], "Si72": [5.82, 1.01, 7.18], "Si73": [3.29, 4.06, 2.65], "Si74": [7.16, 3.13, 5.7], "Si75": [1.98, 7.77, 0.42], "Si76": [6.14, 6.56, 11.08], "Si77": [6.46, 8.71, 1.93], "Si78": [10.53, 6.76, 1.38], "Si79": [0.43, 4.24, 4.03], "Si80": [8.2, 10.95, 1.85], "Si81": [5.21, 5.24, 4.64], "Si82": [10.77, 6.86, 4.54], "Si83": [9.67, 10.0, 8.05], "Si84": [0.43, 5.59, 6.76], "Si85": [7.76, 6.69, 3.84], "Si86": [3.83, 2.69, 8.61], "Si87": [10.4, 10.98, 10.72], "Si88": [9.7, 7.01, 8.34], "Si89": [2.21, 6.85, 8.86], "Si90": [10.54, 2.49, 10.7], "Si91": [0.77, 11.15, 6.87], "Si92": [4.67, 2.62, 0.38], "Si93": [5.69, 0.29, 1.81], "Si94": [3.62, 9.64, 2.38], "Si95": [8.71, 5.83, 6.33], "Si96": [0.4, 8.38, 6.9], "Si97": [3.38, 1.22, 2.77], "Si98": [1.27, 4.06, 9.17], "Si99": [7.68, 2.35, 0.74], "Si100": [6.68, 10.19, 7.3], "Si101": [4.44, 5.62, 7.44], "Si102": [7.05, 0.5, 4.37], "Si103": [8.53, 6.79, 10.74], "Si104": [6.75, 7.35, 8.24], "Si105": [4.18, 6.84, 2.22], "Si106": [1.48, 10.52, 0.4], "Si107": [1.43, 1.13, 9.33], "Si108": [9.27, 4.42, 2.36], "Si109": [3.35, 5.38, 11.11], "Si110": [11.04, 0.76, 1.8], "O111": [9.83, 9.49, 2.8]}}, "gap_in_hse06_ev": 5.08, "gap_in_r2scan_ev": 4.14, "levels": [{"charges": "+1/0", "above_valence_edge_in_hse06_ev": 0.22, "below_conduction_edge_in_hse06_ev": 4.87, "above_valence_edge_in_r2scan_ev": -0.37, "notes_on_hse06": ["Here a carrier lies mainly on the film's atoms beyond the defect's first neighbours at charge +1, in a trap that the film has anyway or that the defect made, or the defect has moved."]}, {"charges": "0/−1", "above_valence_edge_in_hse06_ev": 0.98, "below_conduction_edge_in_hse06_ev": 4.1, "above_valence_edge_in_r2scan_ev": 0.07}, {"charges": "−1/−2", "above_valence_edge_in_hse06_ev": 1.89, "below_conduction_edge_in_hse06_ev": 3.2, "above_valence_edge_in_r2scan_ev": 1.33}], "vertical_levels": [{"from_charge": "−1", "to_charge": "−2", "above_valence_edge_in_hse06_ev": 3.76, "below_conduction_edge_in_hse06_ev": 1.32}], "u_by_charge_in_hse06_ev": {"−1": 0.9}, "states_in_hse06": [{"charge": "+1", "unpaired_electrons": 1, "carriers": "some trapped elsewhere in the film", "lowest_of_the_charges_tried_at_fermi_levels": "below 0.22 eV", "formation_energy_in_hse06_ev": 0.15, "formation_energy_in_r2scan_ev": 0.71, "correction_included_in_hse06_ev": 0.37, "bonds_of_the_added_O": "N at 1.44, Si at 1.61 Å", "O_atoms_that_moved_over_1.2_angstrom_and_may_have_moved_the_defect": 1, "new_bonds_between_anions": ["N2–O111 at 1.43 Å"], "atoms_with_most_spin": [{"atom": "N20", "spin": 0.81, "from_the_added_atom_angstrom": 5.1, "bonds": "Si at 1.67, Si at 1.70 Å"}], "unpaired_electrons_tried_in_either_method": [1, 3], "starts": {"HSE06": 2, "r²SCAN": 24}, "largest_force_ev_per_angstrom": 0.022, "relaxed_positions_of_atoms_that_moved_over_0.15_angstrom": {"N1": [10.5, 8.52, 7.7], "N2": [9.7, 11.06, 1.79], "N14": [7.21, 0.71, 1.31], "N16": [6.08, 11.33, 6.11], "N20": [9.72, 6.45, 9.7], "O26": [7.14, 8.04, 3.31], "O32": [10.78, 10.99, 6.81], "O33": [7.58, 1.93, 4.79], "O34": [1.54, 9.59, 6.78], "O35": [5.57, 0.74, 3.45], "O36": [5.78, 3.78, 5.07], "O45": [10.99, 2.07, 1.15], "O50": [0.3, 10.05, 10.6], "O52": [1.62, 0.38, 7.91], "O57": [7.74, 10.93, 3.79], "O59": [8.3, 10.04, 6.95], "O60": [7.64, 9.51, 1.43], "O61": [1.55, 0.49, 5.29], "O63": [9.25, 7.54, 0.7], "O64": [9.54, 10.49, 9.15], "O65": [6.52, 6.17, 4.82], "O67": [6.32, 11.28, 8.5], "O68": [10.98, 0.87, 3.6], "Si71": [0.91, 1.48, 4.23], "Si80": [8.08, 10.88, 2.17], "Si83": [9.74, 10.05, 7.62], "Si87": [10.52, 10.96, 10.32], "Si88": [9.74, 7.1, 8.16], "Si91": [0.98, 11.11, 6.75], "Si96": [0.52, 8.36, 6.76], "Si102": [6.82, 0.5, 4.48], "Si110": [11.09, 0.69, 1.99], "O111": [9.42, 11.01, 0.38]}}, {"charge": "0", "unpaired_electrons": 0, "carriers": "on or beside the defect", "lowest_of_the_charges_tried_at_fermi_levels": "above 0.22 eV and below 0.98 eV", "formation_energy_in_hse06_ev": 0.37, "formation_energy_in_r2scan_ev": 0.35, "bonds_of_the_added_O": "N at 1.43, Si at 1.61 Å", "O_atoms_that_moved_over_1.2_angstrom_and_may_have_moved_the_defect": 1, "new_bonds_between_anions": ["N2–O111 at 1.43 Å"], "other_minima": [{"uncorrected_energy_over_this_in_hse06_ev": 1.38, "unpaired_electrons": 0}], "unpaired_electrons_tried_in_either_method": [0, 2], "starts": {"HSE06": 2, "r²SCAN": 26}, "largest_force_ev_per_angstrom": 0.028, "relaxed_positions_of_atoms_that_moved_over_0.15_angstrom": {"N1": [10.47, 8.49, 7.66], "N2": [9.69, 11.06, 1.78], "N14": [7.21, 0.72, 1.3], "N16": [6.07, 11.35, 6.11], "N20": [9.82, 6.55, 9.78], "O28": [11.52, 8.05, 5.26], "O32": [10.77, 10.98, 6.82], "O33": [7.55, 1.96, 4.78], "O34": [1.51, 9.57, 6.79], "O35": [5.56, 0.74, 3.44], "O36": [5.76, 3.81, 5.08], "O40": [11.31, 3.69, 10.11], "O45": [10.98, 2.06, 1.14], "O50": [0.31, 10.05, 10.59], "O52": [1.62, 0.38, 7.9], "O57": [7.74, 10.96, 3.79], "O59": [8.28, 10.08, 6.95], "O60": [7.63, 9.54, 1.41], "O61": [1.54, 0.46, 5.29], "O64": [9.54, 10.48, 9.14], "O67": [6.31, 11.31, 8.5], "O68": [10.98, 0.86, 3.59], "Si71": [0.91, 1.47, 4.23], "Si80": [8.08, 10.89, 2.17], "Si83": [9.74, 10.02, 7.61], "Si87": [10.51, 10.95, 10.31], "Si91": [0.96, 11.09, 6.75], "Si96": [0.49, 8.34, 6.76], "Si102": [6.81, 0.53, 4.48], "Si110": [11.09, 0.68, 1.99], "O111": [9.42, 11.01, 0.38]}}, {"charge": "−1", "unpaired_electrons": 1, "carriers": "on or beside the defect", "lowest_of_the_charges_tried_at_fermi_levels": "above 0.98 eV and below 1.89 eV", "formation_energy_in_hse06_ev": 1.35, "formation_energy_in_r2scan_ev": 0.42, "correction_included_in_hse06_ev": 0.19, "bonds_of_the_added_O": "Si at 1.57, Si at 1.57 Å", "O_atoms_that_moved_over_1.2_angstrom_and_may_have_moved_the_defect": 3, "atoms_with_most_spin": [{"atom": "N2", "spin": 0.87, "from_the_added_atom_angstrom": 2.5, "bonds": "Si at 1.71, Si at 1.72 Å"}], "unpaired_electrons_tried_in_either_method": [1], "starts": {"HSE06": 1, "r²SCAN": 24}, "largest_force_ev_per_angstrom": 0.055, "relaxed_positions_of_atoms_that_moved_over_0.15_angstrom": {"N1": [10.5, 8.43, 7.56], "N2": [9.3, 10.89, 2.63], "N7": [4.21, 5.51, 3.21], "N8": [11.23, 1.13, 9.79], "N12": [4.61, 1.31, 1.66], "N15": [5.23, 9.91, 1.73], "N16": [6.0, 11.36, 6.35], "N20": [9.86, 6.53, 9.73], "O21": [4.07, 5.84, 5.9], "O23": [2.08, 8.03, 9.88], "O25": [0.69, 4.27, 7.75], "O27": [6.66, 2.48, 7.29], "O28": [11.58, 8.03, 5.2], "O32": [10.87, 10.96, 6.82], "O33": [7.1, 2.01, 4.81], "O34": [1.58, 9.53, 6.77], "O35": [4.51, 1.05, 4.52], "O36": [5.62, 4.0, 5.26], "O38": [3.23, 10.91, 3.11], "O39": [0.49, -0.43, 1.69], "O40": [11.42, 3.61, 10.37], "O42": [2.18, 0.47, 10.77], "O45": [10.8, 1.77, 1.27], "O47": [1.59, 4.51, 2.9], "O50": [0.25, 10.09, 10.61], "O51": [4.64, 2.58, 10.15], "O52": [1.67, 0.15, 8.17], "O53": [6.19, 8.82, 7.71], "O54": [3.76, 2.97, 3.44], "O55": [4.39, 1.47, 7.9], "O57": [6.41, 11.35, 3.51], "O58": [0.83, 2.99, 4.94], "O59": [8.32, 10.07, 6.84], "O60": [7.58, 9.42, 0.96], "O61": [1.64, 0.6, 5.55], "O64": [9.58, 10.38, 9.01], "O67": [6.58, 11.36, 8.66], "O68": [11.03, 0.94, 3.84], "O70": [1.98, 1.46, 3.1], "Si71": [1.02, 1.49, 4.36], "Si72": [5.91, 1.05, 7.54], "Si73": [3.19, 4.2, 2.65], "Si74": [6.9, 3.23, 5.85], "Si80": [8.29, 10.83, 1.26], "Si81": [5.06, 5.41, 4.69], "Si83": [9.78, 9.96, 7.48], "Si86": [3.86, 2.75, 8.76], "Si87": [10.49, 10.96, 10.17], "Si90": [10.56, 2.32, 10.86], "Si91": [1.06, 11.07, 6.89], "Si92": [4.74, 2.66, 0.6], "Si93": [5.85, 0.14, 1.85], "Si96": [0.55, 8.3, 6.7], "Si97": [3.62, 1.26, 3.14], "Si100": [6.8, 10.28, 7.39], "Si102": [6.06, 0.72, 4.69], "Si106": [1.27, 10.52, 0.57], "Si110": [10.78, 0.48, 2.31], "O111": [9.37, 11.08, 0.14]}}, {"charge": "−2", "unpaired_electrons": 0, "lowest_of_the_charges_tried_at_fermi_levels": "above 1.89 eV", "formation_energy_in_hse06_ev": 3.24, "formation_energy_in_r2scan_ev": 1.75, "correction_included_in_hse06_ev": 1.16, "bonds_of_the_added_O": "Si at 1.63, Si at 1.64 Å", "O_atoms_that_moved_over_1.2_angstrom_and_may_have_moved_the_defect": 3, "other_minima": [{"uncorrected_energy_over_this_in_hse06_ev": 0.5, "unpaired_electrons": 0}], "unpaired_electrons_tried_in_either_method": [0], "starts": {"HSE06": 2, "r²SCAN": 13}, "largest_force_ev_per_angstrom": 0.02, "relaxed_positions_of_atoms_that_moved_over_0.15_angstrom": {"N1": [10.51, 8.38, 7.51], "N2": [9.45, 11.53, 0.09], "N7": [4.23, 5.52, 3.18], "N8": [11.28, 1.05, 9.58], "N10": [0.24, 5.5, 5.1], "N12": [4.59, 1.32, 1.66], "N15": [5.26, 9.93, 1.66], "N16": [6.03, 11.37, 6.34], "N19": [1.09, 6.8, 7.46], "N20": [9.87, 6.53, 9.72], "O21": [4.08, 5.87, 5.88], "O22": [6.26, 3.2, 0.65], "O23": [2.06, 7.99, 9.87], "O25": [0.65, 4.22, 7.77], "O26": [7.34, 8.15, 3.07], "O27": [6.69, 2.5, 7.26], "O28": [11.62, 7.98, 5.18], "O32": [10.91, 10.94, 6.98], "O33": [7.09, 2.02, 4.78], "O34": [1.59, 9.48, 6.76], "O35": [4.5, 1.06, 4.53], "O36": [5.63, 4.02, 5.24], "O37": [8.08, 4.35, 6.04], "O38": [3.28, 10.9, 3.1], "O39": [0.47, -0.48, 1.71], "O40": [11.36, 3.41, 10.36], "O42": [2.15, 0.45, 10.77], "O45": [10.86, 1.79, 1.3], "O47": [1.59, 4.51, 2.93], "O50": [0.23, 10.04, 10.63], "O51": [4.65, 2.6, 10.16], "O52": [1.87, 0.09, 8.14], "O53": [6.22, 8.84, 7.69], "O54": [3.74, 2.98, 3.44], "O55": [4.43, 1.49, 7.9], "O57": [6.37, 11.34, 3.5], "O58": [0.77, 2.92, 4.91], "O59": [8.37, 10.09, 6.86], "O60": [7.68, 9.53, 0.97], "O61": [1.61, 0.53, 5.54], "O64": [9.55, 10.17, 9.11], "O67": [6.62, 11.38, 8.64], "O68": [11.02, 0.81, 3.81], "O69": [8.88, 2.71, 10.74], "O70": [1.98, 1.43, 3.1], "Si71": [0.98, 1.41, 4.34], "Si72": [5.94, 1.06, 7.52], "Si73": [3.19, 4.21, 2.65], "Si74": [6.9, 3.24, 5.82], "Si77": [6.5, 8.72, 1.75], "Si80": [8.35, 11.0, 1.17], "Si81": [5.08, 5.43, 4.67], "Si83": [9.81, 9.92, 7.55], "Si84": [0.31, 5.43, 6.8], "Si86": [3.87, 2.75, 8.76], "Si87": [10.48, 10.95, 10.16], "Si89": [2.11, 6.73, 8.86], "Si90": [10.41, 2.01, 10.84], "Si91": [1.11, 11.02, 6.92], "Si92": [4.72, 2.68, 0.61], "Si93": [5.84, 0.16, 1.82], "Si94": [3.63, 9.65, 2.2], "Si96": [0.57, 8.24, 6.68], "Si97": [3.61, 1.26, 3.14], "Si98": [1.13, 3.9, 9.34], "Si100": [6.84, 10.3, 7.38], "Si102": [6.05, 0.72, 4.68], "Si106": [1.24, 10.5, 0.57], "Si110": [10.74, 0.45, 2.24], "O111": [9.21, 11.09, 2.56]}}], "notes_on_the_results": {"warnings": ["HSE06 often shares a hole between two O in silica, as at five of our six sites of Al there, where spin resonance finds it on one."]}}